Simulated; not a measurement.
{"formula": "RaZnOS", "space_group": "Cmcm", "property": "refractive index and optical absorption", "method": {"name": "r²SCAN by independent particles, moved to HSE06's gap, without excitons, local fields, phonons or spin–orbit coupling", "program": "dft", "known_error": "In our tests on 54 crystals with direct gaps over 1.2 eV, it missed the refractive index measured below the gap by 3% on average, while Abbe numbers were about a quarter too high, and absorption near the edge was often only half the measured."}, "notes": ["The onsets share the error of HSE06's gap. In our tests on 150 semiconductors to which it gave 1 to 4 eV, HSE06 missed the measured gap by 0.3 eV on average, and was up to about 1 eV too narrow in ionic ones.", "The remaining notes are on the crystal's structure and ground state.", "Nearly all the compounds of Ra from which the hull is built are copies of like elements' compounds, so a missing competing phase is likelier than usual.", "The gap in r²SCAN is typically 20 to 30% too narrow, by our tests."], "values": {"refractive_index_at_long_wavelengths": 2.14, "electronic_permittivity": 4.59, "refractive_index_at_589_nm": 2.21, "refractive_index_at_589_nm_by_polarisation": {"along a": 2.31, "along b": 2.2, "along c": 2.13}, "birefringence_at_long_wavelengths": 0.147, "birefringence_at_589_nm": 0.176, "abbe_number": 22, "onset_of_direct_absorption_at_1_per_μm_eV": 3.63, "onset_above_band_gap_eV": 0.33, "onset_of_direct_absorption_at_10_per_μm_eV": 4.34, "direct_absorption_at_589_nm_per_μm": 0, "efficiency_of_an_ideal_solar_cell_0.5_μm_thick_by_direct_absorption_percent": 1.3}, "structure": {"cell": {"a": 4.01, "b": 13.212, "c": 6.261}, "sites": [["Ra", "4c", 0, 0.3897, 0.25], ["Zn", "4c", 0, 0.0927, 0.25], ["O", "4a", 0, 0, 0], ["S", "4c", 0, 0.6858, 0.25]], "relaxed_in": "r²SCAN", "starting_structure": "a calculated one, made by putting other elements into a structure from the Materials Project or the Crystallography Open Database, with its cell estimated from like compounds, by learned potentials and a fit to DFT's volumes"}, "ground_state": {"method": "r²SCAN", "program": "dft", "energy_above_hull_meV_per_atom": 0, "magnetic_order": "none"}, "notes_on_the_results": {"notes": ["Every transition is moved up by 0.68 eV, which makes the least direct gap 3.30 eV, as in HSE06. That is also its band gap.", "The transition across r²SCAN's least direct gap, at Γ, is allowed: its Kane energy 2|p|²/m is 1.53 eV, as a mean over polarisations (0.00 along a, 0.00 along b and 4.6 along c).", "Direct absorption that is under 1 per μm, but can still matter in a thick piece, begins at the least direct gap of 3.30 eV.", "Some polarisation reaches 1 per μm at 3.35 eV, and at 3.68 eV all of them do, a spread of 0.33 eV. By axis, it is first reached at 3.66 eV along a, 3.68 eV along b and 3.35 eV along c.", "Up to 10 eV, the mean ε₂, smoothed by 0.1 eV, has a peak of 6.6 at 8.2 eV."]}, "run_times": {"this_property": ["HSE06 single point with band energies (8 atoms, 72 k-points, bands at 1 k-point): 8 s on 16 vCPUs (AMD EPYC).", "r²SCAN single point with independent-particle optics, 2 runs (8 atoms, 120 k-points): 18 s (1 k-point for the optics, 26 empty bands) and 4.6 min (43 empty bands, k·p interpolation between the k-points) on 4 vCPUs (Intel Xeon).", "Together these used 22 vCPU-minutes."]}}